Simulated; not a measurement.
{"formula": "La3TiO4Cl5", "space_group": "Pnma", "property": "spin–orbit splittings at the band edges", "method": {"name": "r²SCAN with spin–orbit coupling", "program": "dft", "known_error": "In our tests on 11 semiconductors with no atom heavier than tellurium, r²SCAN's split-off energies were typically 5% under the measured ones (in Carrier and Wei, arXiv:cond-mat/0403409), while its gaps are usually too narrow, and its spin splittings have had only one test against measurement (Sakano et al., arXiv:1205.3005)."}, "notes": ["The bands, and so the gap, were made self-consistent with spin–orbit coupling, with no atom moved.", "The crystal has an inversion, which with time reversal keeps every level twofold, so no band's spins are split.", "The remaining notes are on the crystal's structure and ground state.", "The gap in r²SCAN is typically 20 to 30% too narrow, by our tests."], "values": {"r²SCAN_gap_without_the_coupling_eV": 3.95, "r²SCAN_gap_with_the_coupling_eV": 3.93, "valence_top_at": "Γ", "conduction_bottom_at": "Γ", "valence_spin_splitting_meV": 0, "valence_spin_splitting_coefficient_α_eV_Å": 0, "conduction_spin_splitting_meV": 0, "conduction_spin_splitting_coefficient_α_eV_Å": 0}, "structure": {"cell": {"a": 16.876, "b": 4.066, "c": 14.737}, "sites": [["La", "4c", 0.1204, 0.25, 0.0796], ["La", "4c", 0.1304, 0.25, 0.7383], ["La", "4c", 0.3794, 0.25, 0.9149], ["Ti", "4c", 0.2915, 0.25, 0.4098], ["O", "4c", 0.1828, 0.25, 0.409], ["O", "4c", 0.2083, 0.25, 0.9075], ["O", "4c", 0.3448, 0.25, 0.3012], ["O", "4c", 0.3477, 0.25, 0.5164], ["Cl", "4c", 0.0167, 0.25, 0.9034], ["Cl", "4c", 0.0206, 0.25, 0.2852], ["Cl", "4c", 0.0552, 0.25, 0.5551], ["Cl", "4c", 0.2975, 0.25, 0.0995], ["Cl", "4c", 0.3202, 0.25, 0.7244]], "relaxed_in": "r²SCAN", "starting_structure": "a calculated one from the Materials Project"}, "ground_state": {"method": "r²SCAN", "program": "dft", "energy_above_hull_meV_per_atom": 0, "magnetic_order": "none"}, "notes_on_the_results": {"notes": ["Without the coupling, neither edge is a threefold level that lies clear of the other bands, so no split-off energy is given."]}, "run_times": {"this_property": ["r²SCAN+SOC single point with band energies (52 atoms, 10 k-points, with a search for the band edges over many further k-points): 2.0 min on 16 vCPUs (AMD EPYC)."]}}